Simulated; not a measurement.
{"formula": "ZrN", "space_group": "Fm-3m", "property": "dilute substitutional solute", "of": {"solute": "Rh"}, "method": {"name": "r²SCAN supercell, relaxed in a fixed cell and corrected for its strain", "program": "dft", "known_error": "In pure non-magnetic metals, plain r²SCAN missed 22 measured heats of solution by 0.13 eV on average and up to 0.5, 32 changes of volume by 0.6 Å³ and up to 3.8, with transition metals' the worst, and 18 bindings with a vacancy by 0.07 eV and up to 0.2, and all three heats at saturation were 0.3 to 0.7 eV too high; no compound was checked."}, "notes": ["One atom of Rh took the place of one of Zr or N in a supercell of 54 atoms that repeats every 9.7 Å, and the atoms were relaxed in the fixed cell. Each of two unlike sites was calculated.", "No site between the atoms was calculated. Each relaxation kept its starting symmetry, so a lower form with less would have been missed. Zero-point motion and the entropy of vibrations are left out.", "In a compound the vacancy that binds most strongly may be a rare one, and the commonest may bind much less, or be repelled.", "The remaining notes are on the crystal's structure and ground state.", "A real form can lie above another if it is made at high pressure or temperature. DFT can also misrank two forms, as r²SCAN puts rutile above anatase, and hcp Co above bcc."], "values": {"replaces": "Zr", "heat_of_solution_from_its_element_eV": 2.0, "chemical_potential_of_the_replaced_atom_for_that_heat_from_its_element_eV": -2.72, "heat_of_solution_at_saturation_eV": 2.47, "change_of_volume_Å3_per_solute_atom": -0.3, "solute_moment_μB": 1.4, "strongest_binding_with_a_neighbouring_vacancy_eV": 0.44, "that_vacancy_is_of": "Zr"}, "structure": {"cell": {"a": 4.586}, "sites": [["Zr", "4a", 0, 0, 0], ["N", "4b", 0.5, 0.5, 0.5]], "relaxed_in": "r²SCAN", "starting_structure": "a measured one from the Crystallography Open Database"}, "ground_state": {"method": "r²SCAN", "program": "dft", "energy_above_hull_meV_per_atom": 16, "magnetic_order": "none"}, "notes_on_the_results": {"notes": ["Its heat of solution on Zr is 2.00 eV, counted from fcc Rh (space group Fm-3m). That is for the growth of the host that favours the solute most, with a chemical potential, counted from the element at 0 K, of −2.72 eV for Zr, in equilibrium with solid Zr₇N₈ from OQMD. It would be 2.32 eV on N, in the growth that favours each. At saturation the heat on Zr is 2.47 eV, with chemical potentials, counted from the elements at 0 K, of −0.46 eV for Rh and −2.72 eV for Zr, in equilibrium with solid Zr₇N₈ from OQMD and solid RhZr₂N₂ from our own calculations. The higher that is, the less dissolves.", "Relaxing moves the nearest atoms: 6 N by 0.09 Å outwards on average. By the cell's stress and the host's bulk modulus, each atom of Rh would shrink the crystal by 0.3 Å³, or 2% of a mean atom's volume. The Rh has a moment of 1.43 μB. A real solute's may fluctuate or be screened, which this calculation can't show, and its size and heat depend on it.", "Its binding energy with a vacancy of Zr at 3.24 Å is 0.44 eV, so they attract. There the Rh moves 0.86 Å towards the empty site, which is 26% of the way. That is counted from the solute and the vacancy in cells of their own, with every cell corrected for its strain.", "With a vacancy of N at 2.29 Å, the Rh moves into the empty site, and the cell lies 2.30 eV under the two apart. That makes other defects, so it isn't counted as a binding.", "The whole cell has a net moment of 2.1 μB.", "The remaining notes are on the crystal's structure and ground state.", "The crystal lies 16 meV per atom above another structure of this formula, one from our own calculations in space group P6_3/mmc."]}, "run_times": {"this_property": ["Choice of a supercell: 4 s on 16 vCPUs (AMD EPYC).", "r²SCAN single point, 3 runs (2 atoms, 18×18×18 k-mesh): 5 s each on 4 vCPUs (AMD EPYC), summing to 15 s.", "r²SCAN single point, 12 runs: from 12 s (53 atoms, 3×3×3 k-mesh, spin-polarised) to 2.6 min (54 atoms, 6×6×6 k-mesh, spin-polarised) on 16 vCPUs (AMD EPYC), summing to 7.9 min.", "r²SCAN relaxation in a fixed cell, 13 runs (3×3×3 k-mesh): from 7 s (54 atoms, 4 steps) to 48 s (53 atoms, 10 steps) on 16 vCPUs (AMD EPYC), summing to 4.2 min.", "Together these used 3.3 vCPU-hours.", "Its runs, timed or not, include those on the perfect crystal, but not any shared ones behind its elements' energies and its competing phases."]}}